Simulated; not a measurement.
{"formula": "PrB6", "space_group": "Pm-3m", "property": "relaxed structure and ground state", "method": {"name": "r²SCANh", "program": "our DFT code", "in_general": "The crystal is relaxed with density functional theory in our DFT code, a plane-wave PAW code, using r²SCANh, a hybrid of r²SCAN with a tenth of exact exchange, with spin. DFT starts from a learned potential's guess (PET-MAD or PET-OMat) where that lies near the starting structure, and from the starting structure too where the guess goes far. A few collinear magnetic orders are tried wherever a moment survives, and the relaxation keeps the starting symmetry unless such an order lowers it. All this is at 0 K, for perfectly ordered crystals, without zero-point energy, spin–orbit coupling, a Hubbard U or long-range dispersion forces. Here r²SCAN relaxes each crystal first and searches its magnetic orders. r²SCANh then relaxes it again on a coarser k-mesh, and its energy is corrected to the usual mesh by the change that r²SCAN shows between the two. That leaves an error of about 2 meV per atom in an insulator, and up to 20 in a metal. Where both functionals give a crystal no moments and a gap of over 0.15 eV, and r²SCAN shows that the coarser mesh displaces its structure, that is corrected in the same way.", "caveats": ["Holding 4f in the core can leave false steps in formation energy against La and Lu, which keep it in the valence. We haven't measured them in r²SCANh. A frozen 4f shell overstates the lanthanides' contraction. In our r²SCAN tests against measured cells, insulators' volumes were typically 2% too large with Pr or Nd and 1 to 2% too small with Dy to Tm, against 0.5% too large with Y, La or Lu.", "Our PAW files hold the 4f electrons of Pr in the core, as those of a trivalent ion, so its 4f moments and levels are left out unless a method treats that shell by name."]}, "notes": ["Pr is calculated as trivalent, with its 4f electrons held in the core, so their moment and levels are left out. Its PAW file is pslibrary's, regenerated by Quantum ESPRESSO 7.5's atomic code with an added f projector that was set by agreement with VASP.", "Holding 4f in the core can leave false steps in formation energy against La and Lu, which keep it in the valence. We haven't measured them in r²SCANh. A frozen 4f shell overstates the lanthanides' contraction. In our r²SCAN tests against measured cells, insulators' volumes were typically 2% too large with Pr or Nd and 1 to 2% too small with Dy to Tm, against 0.5% too large with Y, La or Lu.", "r²SCANh began from r²SCAN's result, and ran on a coarser k-mesh. Its energy is corrected to the usual mesh by the change that r²SCAN shows between the two, which in a metal leaves it uncertain by 5 to 20 meV per atom."], "values": {"volume_Å3_per_atom": 10.11, "density_g_per_cm3": 4.83, "formation_energy_eV_per_atom": -0.559, "band_gap_eV": 0.0, "magnetic_order_without_4f_moments": "none"}, "structure": {"cell": {"a": 4.137}, "sites": [["Pr", "1a", 0, 0, 0], ["B", "6f", 0.2004, 0.5, 0.5]], "relaxed_in": "r²SCANh", "starting_structure": "a measured one from the Crystallography Open Database", "before_relaxation": {"space_group": "Pm-3m", "cell": {"a": 4.121}, "sites": [["Pr", "1a", 0, 0, 0], ["B", "6f", 0.207, 0.5, 0.5]]}}, "measured": ["Measured at an unlisted temperature: a = 4.121 Å (Wyckoff, The Structure of Crystals, supplement to the second edition, 1935; COD 5910067). Cells that old were often given in kX units, and so may be 0.2% too short. The relaxed volume is 1.2% larger. In the measured cell, the relaxed fractional coordinates put every atom within 0.03 Å of its measured place."], "notes_on_the_results": {"notes": ["Relaxed PrB₆: space group Pm-3m, 7 atoms in the primitive cell, 10.11 Å³ per atom, 4.83 g/cm³", "Neighbours: Pr has 24 B at 3.04 Å. B has 5 B (1 at 1.66 and 4 at 1.75 Å) and 4 Pr at 3.04 Å.", "Formation energy: −0.559 eV per atom, from double hcp Pr (space group P6_3/mmc) and α-rhombohedral B (space group R-3m).", "Magnetism: no moments. Pr's 4f moment is left out, since its 4f electrons are held in the core.", "r²SCAN had relaxed the crystal to 10.14 Å³ per atom.", "Band gap (r²SCANh): none, so it is a metal."]}, "run_times": {"this_calculation": ["Our DFT code, r²SCAN single point, 6 runs (7 atoms): from 3 s (256 k-points) to 6 s (500 k-points, spin-polarised, light settings) on 4 vCPUs (AMD EPYC), summing to 26 s.", "Our DFT code, r²SCAN relaxation (7 atoms, 9×9×9 k-mesh, 6 steps): 8 s on 4 vCPUs (AMD EPYC).", "Our DFT code, r²SCANh relaxation (7 atoms, 256 k-points, 4 steps): 60 s on 16 vCPUs (Intel Xeon).", "Together these used 18 vCPU-minutes."]}}